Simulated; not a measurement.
{"formula": "Ir2S3", "space_group": "Pbcn", "property": "barrier to an ion's migration", "of": {"ion": "Ir", "charge": 3, "mechanism": "vacancy", "path": "the easiest that leads in all three directions"}, "method": {"name": "r²SCAN in a supercell, on paths from nudged elastic bands in the learned potential PET-MAD", "program": "The DFT code, with UPET 0.3.1 and ASE 3.30 for the paths", "known_error": ""}, "notes": ["The barrier is the least energy, above the lowest form of one isolated vacancy, at which the hops that were found join into one network in three directions. The energy to make the vacancy, its binding to other defects, and zero-point motion are left out.", "The potential's own figures and the size corrections come from structures that the learned potential PET-MAD relaxed and DFT didn't. The potential was trained on r²SCAN, and has no notion of charge.", "Each energy has its own size correction, for the strain between the defect and its periodic copies, which the potential finds in a cell of 320 atoms. By a sum over point charges, the charge's interaction with its copies makes the barrier too high by about 1.5 eV divided by the static permittivity, which wasn't calculated.", "The search follows a limited number of forms and hops, and can miss a lower path.", "Fixed settings of the search for hops, unless a run says otherwise: BFGS relaxes the defect's forms to 0.015 eV/Å or for 150 steps, whichever comes first. Each hop is first relaxed halfway along, in up to 5 of the roomiest ways past the atoms in between. Only hops that may bear on a barrier, and a few more, get a band, by one of those ways. Another way gets one only if its middle lies below that band's top, so a lower way can be missed. A band starts with 5 to 9 images between its ends, and has springs of 1 eV/Å² and the improved tangent. FIRE moves it to 0.3 eV/Å or for 25 steps, and then, with its top image climbing and looser limits for the others, to 0.04 eV/Å or for 80 steps. A band that passes a resting place is split there. A top image that hasn't settled is then moved on its own, by BFGS. A hop is given up if its ends relax to other places, if over 0.12 eV/Å is left on its top image, or if an atom jumps over 2.2 Å between images. In a larger cell BFGS relaxes each form and saddle to 0.01 eV/Å or for 110 steps, with a saddle kept from moving along its unstable mode, or along its band if none is found. It counts as lost there if its fastest atom's distance to one of its 4 nearest neighbours changes by over 0.3 Å. Any band still running 120 minutes into the search is stopped, and so is any relaxation at 180 minutes.", "Fixed settings of the denser bands in PET-MAD: up to 12 hops that still have no saddle, and may decide the easiest path or the barrier that was asked for, get such bands from two starts, and keep the lower. Those have 7 to 35 images between their ends, whatever number the run has set, and springs of 5 eV/Å². FIRE moves them whole for up to 250 steps, and only then do their top images climb, by BFGS. They are given up 220 minutes into the search, and in this potential the search's other two limits on time are 180 minutes longer than usual.", "Fixed settings of DFT's correction of a hop: it takes up to 10 quasi-Newton steps, which start from the potential's force constants and move no atom over 0.2 Å. They end once the next is predicted to change the energy by under 0.02 eV, or 0.06 after the last that is allowed, and that change is added. A saddle whose first forces reach 0.15 eV/Å (rms) is also tested by a step off it, if any step is left.", "The values leave out spin–orbit coupling."], "structure": {"cell": {"a": 8.502, "b": 6.027, "c": 6.167}, "sites": [["Ir", "8d", 0.1078, 0.2493, 0.0297], ["S", "4c", 0, 0.5452, 0.25], ["S", "8d", 0.1502, 0.1093, 0.391]], "relaxed_in": "r²SCAN", "starting_structure": "a calculated one from the Materials Project"}, "values": {"barrier_in_all_three_directions_eV": 3.5, "hops_calculated_in_DFT": [{"between": "two Ir sites", "length_Å": 3.86, "direction": "in the ab plane", "saddle_above_the_lowest_form_eV": 3.24}, {"between": "two Ir sites", "length_Å": 3.91, "direction": "in the ac plane", "saddle_above_the_lowest_form_eV": 3.31}, {"between": "two Ir sites", "length_Å": 3.92, "direction": "in the ac plane", "saddle_above_the_lowest_form_eV": 3.5}], "neighbours_of_the_moving_ion": {"at_the_limiting_saddle": "3 S at 2.13 to 2.24 Å", "nearest_other_atom_there": "S at 2.98 Å", "nearest_S_there_had_they_not_moved": "1.70 to 2.29 Å", "nearest_S_when_it_is_on_its_lattice_site": "6 at 2.31 to 2.42 Å"}, "size_correction_in_the_barrier_eV": -0.04, "by_the_learned_potential_alone": {"barrier_in_all_three_directions_eV": 3.42, "energies_along_the_limiting_hop_without_size_correction_eV": [0.0, 0.75, 2.68, 3.46, 2.52, 2.31, 2.54, 2.72, 1.15, 0.01], "limiting_hop_bows_by_Å": 0.5}}, "ground_state": {"method": "r²SCAN", "program": "dft", "energy_above_hull_meV_per_atom": 0, "magnetic_order": "none"}, "notes_on_the_results": {"notes": ["The supercell has 80 atoms and repeats every 12.1 Å, with the crystal's lattice held. The vacancy is made by removing Ir³⁺, against a uniform background charge, so no polaron goes with it. A real vacancy may take a lower charge than that.", "In the potential, and before any correction for the cell's size, the limiting hop has a resting place on the way, 1.15 eV below the saddle.", "The supercell's net moment is 0.0 μB with the vacancy at rest, and 2.0 at the saddle, where the moving Ir has 0.5. Each was started from one pattern of spins, and other states of the spins or orbitals, which weren't searched, could shift the barrier.", "On the potential's vacancy and saddle, r²SCAN found forces of 0.24 eV/Å (rms). Relaxing them in r²SCAN moved atoms by up to 0.09 Å. That took 2 steps for the vacancy and 2 steps for the saddle.", "Of 9 candidate hops, the potential has a finished band for each. With no correction for the cell's size, it has the limiting hop's top at 3.46 eV. The lowest hops that this calculation left to the potential are one of 3.28 Å along ⟨102⟩, with its top at 3.98 eV; one of 3.54 Å, at 4.40 eV; one of 3.55 Å, at 4.45 eV.", "The easiest path, which crosses the crystal along b, takes 3.24 eV, by a calculation that rests partly on structures which only the potential relaxed.", "For such a defect a potential can be much farther from DFT than for a simple ion in a salt. The potential's own barrier is rough, as any over 3 eV is, since a potential learns few cells that are so squeezed.", "In the supercell the potential has 2.85 eV for the saddle that limits its own easiest path, and on the same structures, with no atom moved, a second potential, PET-OMat, has 2.88 eV.", "The remaining notes are on the crystal's structure and ground state.", "At its size, the gap in r²SCAN is typically 20 to 40% too narrow, by our tests, and can be under half the real one."]}, "run_times": {"this_property": ["The learned potential PET-MAD, relaxations and nudged elastic bands for a vacancy's hops, then single points of the smaller cell in PET-OMat (79 atoms, at least 9 paths, minima and saddles relaxed again with 319 atoms): 40 min on 16 vCPUs (AMD EPYC).", "The learned potential PET-MAD, finite-difference Hessian to precondition DFT's steps, 4 runs (79 atoms): 68 to 84 s each on 4 vCPUs (AMD EPYC), summing to 5.0 min.", "r²SCAN single point, 19 runs (79 atoms, 1 k-point, spin-polarised, charged cell): 17 to 35 s each on 16 vCPUs, summing to 7.2 min.", "Together these used 13 vCPU-hours."]}}